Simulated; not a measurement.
{"step": "Ru(C2H5)Cl(CO)3* → Ru(C2H4)Cl(CO)3* + H*", "face": "RuAl(110)", "about": "Part of a network of reactions for the thermal atomic layer deposition of RuAl on itself. The slab was cut from the crystal at rev-vdW-DF2's lattice (a = 2.993 Å), and is 6.3 Å thick, with its lowest 50% of atoms held and Al and Ru outermost. In rev-vdW-DF2 its surface energy is 42% above that of the lowest face that was tried, (100), at chemical potentials midway between those of the film's equilibria with its two neighbouring solids. In rev-vdW-DF2's tests of this slab with Cl, CO and an adatom, a finer k-mesh than the energies' moved an energy of adsorption by up to 0.007 eV (0.4%), a wider cell (where the site was the same) by 0.01 eV (0.6%), and more held layers by 0.05 eV (2.7%), where the percentages are of those energies' mean size. The clean slab has no moment in rev-vdW-DF2, but r²SCAN+rVV10 has a magnetic state that is 1 meV an atom lower, which isn't used.", "method": "Plane-wave PAW DFT in our DFT code. rev-vdW-DF2 made the structures and vibrations, from starts that learned potentials proposed, and r²SCAN+rVV10, optB88-vdW and RPBE are single points on those structures. optB88-vdW is close kin to rev-vdW-DF2, so their agreement shows little, and RPBE has no dispersion, so it binds large fragments too weakly. A star marks what is adsorbed. Each fragment is alone in its cell on a clean face, where a film that grows is crowded and rough. Energies are electronic, with no zero-point energy unless they say so. The slab is Al56Ru56, with its lowest 56 atoms held, in a cell of 1.77 nm² by 25 Å, with a dipole correction. Its k-mesh is 2×2 shifted for structures and 3×3 shifted for energies, which are extrapolated from a Gaussian smearing of 0.2 eV. Each energy had a search for lower electronic states. rev-vdW-DF2's also tested for a magnet, and the other methods have spin only where it found one. Wavenumbers are with the slab held still, so by the reduced mass the stretch of a bond to one of its atoms is too low, by up to about half where that atom is much the lighter. Reactants and products are each at their lowest found, and apart, from runs that aren't among those timed here. Atoms count as bonded within 1.22 times the sum of their covalent radii plus 0.1 Å, and hollows of different stacking aren't told apart.", "search": "The learned potential PET-MAD began 18 scans and 40 guesses with the bonds half made, and refined the lowest, which it also tried at 24 other places. Another learned potential climbed from 32 copies of the lowest tops. DFT tried 3 of the lowest paths, and a lower one may exist. Moves between sites and conformers are taken to be faster than the step. One calculator jumped between all these structures, which is the likely cause of any warning on its trajectory's energy.", "known_errors": ["Against 15 barriers of small molecules on Ru, Rh, Ir and NiAl, derived from measurements (three are those of functionals that match molecular beams, one of them RPBE), the mean absolute error was 0.41 eV (46% of the mean size) in rev-vdW-DF2, 0.50 (55%) in r²SCAN+rVV10, 0.35 (39%) in optB88-vdW and 0.16 (18%) in RPBE. On average rev-vdW-DF2 put the 7 from the gas 0.56 eV (77%) too low, the 5 splittings on the surface 0.29 eV (31%) too low and the 3 recombinations 0.28 eV (22%) too high. In rev-vdW-DF2, 29 differences between them of over 0.2 eV (0.87 on average) were 58% off, and 86% had the right sign. So rev-vdW-DF2 missed our pass mark (0.2 eV and 25%, with differences under 50% off and 85% right in sign). RPBE met it. Trends between faces are barely tested. No measured case had a halogen, a precursor or a large ligand, or was on Mo or a silicide.", "In all 26 whole reactions that were checked against tabulated enthalpies (of metal halides, carbonyls and RuO₄), all four methods put the way from the gaseous precursor to the film too far uphill, by a mean 1.6 to 1.9 eV a molecule (47% to 57% of the mean size). Their spread doesn't show this error, and how it's shared among the steps is unknown.", "A random 162 steps were searched again on PET-MAD alone, about three times as hard and from another seed. In rev-vdW-DF2 its top was over 0.1 eV lower (about 14% of a typical barrier) in 24, and that much higher in 11. Only 10 of the lower ones were converged saddles that lead to the products, and those were at most 0.5 eV lower.", "As a test of the program alone, VASP made r²SCAN+rVV10 single points on the same structures for 1099 steps of smaller fragments without spin. Its barriers differed from our DFT code's by a mean 0.004 eV (0.6% of their mean size), and by at most 0.03."], "outcome": "The top is a saddle that was converged on DFT's forces, with a negative curvature along its mode. DFT relaxations from its two sides gave the structures before and after it. Those could stop at 0.05 eV/Å, so either may be a shelf and no true minimum.", "top_above_the_reactants_eV": {"rev-vdW-DF2": 1.41, "r²SCAN+rVV10": 1.45, "optB88-vdW": 1.45, "RPBE": 1.71, "range": "0.30 eV, 20% of their mean size (0.04 eV without RPBE)"}, "reaction_energy_eV": {"rev-vdW-DF2": -0.38, "r²SCAN+rVV10": -0.49, "optB88-vdW": -0.31, "RPBE": -0.2, "range": "0.29 eV, 84% of their mean size (0.18 eV without RPBE)", "signs": "agree"}, "rates": {"about": "By transition-state theory, at kT/h over the highest in free energy of the top and the two sides, with no tunnelling, diffusion or count of equivalent paths. Where two fragments meet, a constant is per site, and is to be multiplied by both coverages. The adsorbate's atoms vibrate harmonically on a rigid slab, with imaginary modes and those under 50 cm⁻¹ raised to that, which understates the entropy of what is loosely bound.", "°C": [200, 300, 400], "forward": {"rev-vdW-DF2_zero_point_change_to_the_top_eV": -0.16, "rev-vdW-DF2_prefactor_over_the_top_at_300_°C_per_s": "7.2e+11", "log10_rate_constant_per_s": {"rev-vdW-DF2": [-1.4, 0.9, 2.6], "r²SCAN+rVV10": [-1.9, 0.5, 2.2], "optB88-vdW": [-1.9, 0.6, 2.3], "RPBE": [-4.7, -1.7, 0.3], "range": [3.3, 2.6, 2.3], "range_without_RPBE": [0.5, 0.4, 0.4]}}, "backward": {"rev-vdW-DF2_zero_point_change_to_the_top_eV": -0.05, "rev-vdW-DF2_prefactor_over_the_top_at_300_°C_per_s": "2.8e+12", "log10_rate_constant_per_s": {"rev-vdW-DF2": [-6.1, -2.8, -0.5], "r²SCAN+rVV10": [-7.7, -4.2, -1.7], "optB88-vdW": [-5.8, -2.6, -0.3], "RPBE": [-7.4, -3.9, -1.5], "range": [1.9, 1.6, 1.4], "range_without_RPBE": [1.9, 1.6, 1.4]}}}, "in_rev-vdW-DF2": {"apart": {"Ru(C2H5)Cl(CO)3*": "Ru to 2 Al and 2 Ru; C to 1 Al and 2 Ru (×3); O to 1 Ru (×2); Cl to 2 Ru", "Ru(C2H4)Cl(CO)3*": "Ru to 2 Al and 2 Ru; C to 1 Al and 2 Ru (×3); O to 1 Ru (×2); Cl to 2 Ru", "H*": "H to 2 Ru"}, "along_the_path": {"before": {"eV_against_the_top_on_the_structures_mesh": -1.38, "parting_C5–H7_Å": 1.1, "bonded": "Ru to 2 Al and 2 Ru; C to 1 Al and 2 Ru (×3); O to 1 Ru (×2); Cl to 2 Ru"}, "top": {"eV_against_the_top_on_the_structures_mesh": 0.0, "parting_C5–H7_Å": 1.66, "bonded": "Ru to 2 Al and 2 Ru; H to 1 Ru; C to 1 Al and 2 Ru (×3); O to 1 Ru (×2); Cl to 2 Ru"}, "after": {"eV_against_the_top_on_the_structures_mesh": -1.39, "parting_C5–H7_Å": 3.5, "bonded": "Ru to 2 Al and 2 Ru; H to 1 Ru; C to 1 Al and 2 Ru (×3); O to 1 Ru (×2); Cl to 2 Ru"}}, "at_the_top": {"bonds_to_the_slab_Å": {"Ru1–Al(s)": [2.58, 2.58], "Ru1–Ru(s)": [2.72, 2.86], "H7–Ru(s)": [1.75], "C9–Ru(s)": [1.98, 2.06], "C9–Al(s)": [2.4], "C11–Ru(s)": [2.13, 2.17], "C11–Al(s)": [2.23], "O12–Ru(s)": [2.24], "C13–Ru(s)": [2.13, 2.16], "C13–Al(s)": [2.21], "O14–Ru(s)": [2.22], "Cl15–Ru(s)": [2.52, 2.6]}, "own_bonds_Å": {"Ru1–C2": 2.34, "C2–C5": 1.41, "Ru1–C9": 2.51, "Ru1–O10": 2.24, "C9–O10": 1.24, "Ru1–C11": 2.03, "C11–O12": 1.25, "Ru1–C13": 2.02, "C13–O14": 1.25, "Ru1–Cl15": 2.58}, "bader_charge_e": -2.56, "bader_charges_e": {"Ru1": 0.28, "C2": -0.12, "C5": -0.04, "C9": 0.36, "O10": -1.08, "C11": 0.26, "O12": -1.06, "C13": 0.23, "O14": -1.05, "Cl15": -0.48}, "work_function_eV": {"clean": 4.91, "with_it": 4.93}, "d_band_centre_of_the_bonded_atoms_when_clean_eV": -0.83, "largest_move_of_a_slab_atom_Å": 0.35, "wavenumbers_cm-1": "933i 90 110 117 137 154 171 181 185 195 199 219 239 281 298 303 319 347 373 377 386 392 427 441 454 470 502 578 745 828 850 928 962 1142 1200 1345 1394 1414 1439 1468 1473 3000 3031 3090 3127", "structure_Å": "Ru1 0.00 0.00 1.92; C2 0.81 -1.20 3.76; H3 1.33 -0.32 4.17; H4 -0.19 -1.40 4.15; C5 1.60 -2.32 3.43; H6 2.69 -2.25 3.51; H7 1.73 -2.48 1.79; H8 1.16 -3.32 3.49; C9 0.18 2.46 1.45; O10 0.33 2.10 2.63; C11 1.98 -0.21 1.52; O12 2.98 -0.01 2.23; C13 -0.48 -1.92 1.50; O14 -1.02 -2.80 2.21; Cl15 -2.48 0.67 2.20; Al(s) -1.32 -0.74 -0.17; Al(s) 1.15 0.98 -0.17; Ru(s) -1.32 1.85 0.18; Ru(s) 1.25 -1.77 0.27; Ru(s) 1.11 3.55 0.08; Ru(s) 3.56 0.06 0.07; Ru(s) -1.27 -3.33 0.06; Ru(s) -3.71 0.15 0.06"}}, "notes": ["Whatever has over nine atoms other than H is in a wider cell than the rest. Each energy is taken against its own cell's clean slab."], "doubts": ["Some of these results are doubtful; see the notes after them."], "notes_on_the_results": {"doubts": ["Ru(C2H5)Cl(CO)3* has a ligand that touches its Ru only by another atom than the usual C, which is 2.55 Å away.", "Ru(C2H4)Cl(CO)3* has a ligand that touches its Ru only by another atom than the usual C, which is 2.60 Å away."]}, "run_times": ["a search for a fragment's poses with the learned potential PET-MAD (127 atoms): 1,232 s on 16 vCPUs (AMD EPYC).", "a search for a step's saddles with the learned potential PET-MAD (127 atoms): 2,626 s on 16 vCPUs (Intel Xeon).", "rev-vdW-DF2 search for a saddle and its ends in our DFT code, with the learned potential PET-MAD choosing the steps (127 atoms): 1,506 s on 16 vCPUs (AMD EPYC).", "rev-vdW-DF2 relaxation of a slab in our DFT code (112 atoms): 59 s on 16 vCPUs (Intel Xeon).", "rev-vdW-DF2 single point on a slab in our DFT code, with a search for lower electronic states, 3 runs (112 to 127 atoms): 43 to 1,091 s each on 16 vCPUs (AMD EPYC, Intel Xeon).", "r²SCAN+rVV10 single point on a slab in our DFT code, with a search for lower electronic states, 2 runs (112 to 127 atoms): 177 to 268 s each on 16 vCPUs (AMD EPYC).", "optB88-vdW single point on a slab in our DFT code, with a search for lower electronic states, 2 runs (112 to 127 atoms): 86 to 302 s each on 16 vCPUs (AMD EPYC, Intel Xeon).", "RPBE single point on a slab in our DFT code, with a search for lower electronic states, 2 runs (112 to 127 atoms): 55 to 69 s each on 16 vCPUs (AMD EPYC).", "searches for saddles and their ends with a learned potential, and not DFT (127 atoms): 23 s on one shared H100.", "rev-vdW-DF2 force constants of an adsorbate by finite differences in our DFT code, 3 runs (127 atoms): 670 to 2,688 s each on 16 vCPUs (AMD EPYC, Intel Xeon)."]}